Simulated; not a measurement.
{"step": "MoO2F* → MoO2* + F*", "face": "Mo(110)", "about": "Part of a network of reactions for the thermal atomic layer deposition of Mo on itself. The slab was cut from the crystal at rev-vdW-DF2's lattice (a = 3.149 Å), and is 6.7 Å thick, with its lowest 50% of atoms held. In rev-vdW-DF2's tests of this slab with Cl, CO and an adatom, a finer k-mesh than the energies' moved an energy of adsorption by up to 0.03 eV (1.5%), a wider cell (where the site was the same) by 0.02 eV (0.8%), and more held layers by 0.02 eV (0.9%), where the percentages are of those energies' mean size. ", "method": "Plane-wave PAW DFT in our DFT code. rev-vdW-DF2 made the structures and vibrations, from starts that learned potentials proposed, and r²SCAN+rVV10, optB88-vdW and RPBE are single points on those structures. optB88-vdW is close kin to rev-vdW-DF2, so their agreement shows little, and RPBE has no dispersion, so it binds large fragments too weakly. A star marks what is adsorbed. Each fragment is alone in its cell on a clean face, where a film that grows is crowded and rough. Energies are electronic, with no zero-point energy unless they say so. The slab is Mo64, with its lowest 32 atoms held, in a cell of 1.12 nm² by 22.5 Å, with a dipole correction. Its k-mesh is 2×2 shifted for structures and 3×3 for energies, which are extrapolated from a Gaussian smearing of 0.2 eV. Each energy had a search for lower electronic states. rev-vdW-DF2's also tested for a magnet, and the other methods have spin only where it found one. Wavenumbers are with the slab held still, so by the reduced mass the stretch of a bond to one of its atoms is too low, by up to about half where that atom is much the lighter. Reactants and products are each at their lowest found, and apart, from runs that aren't among those timed here. Atoms count as bonded within 1.22 times the sum of their covalent radii plus 0.1 Å, and hollows of different stacking aren't told apart.", "search": "The learned potential PET-MAD began 18 scans and 40 guesses with the bonds half made, and refined the lowest, which it also tried at 24 other places. Another learned potential climbed from 32 copies of the lowest tops. DFT tried 2 of the lowest paths, and a lower one may exist. Moves between sites and conformers are taken to be faster than the step. One calculator jumped between all these structures, which is the likely cause of any warning on its trajectory's energy.", "known_errors": ["Against 15 barriers of small molecules on Ru, Rh, Ir and NiAl, derived from measurements (three are those of functionals that match molecular beams, one of them RPBE), the mean absolute error was 0.41 eV (46% of the mean size) in rev-vdW-DF2, 0.50 (55%) in r²SCAN+rVV10, 0.35 (39%) in optB88-vdW and 0.16 (18%) in RPBE. On average rev-vdW-DF2 put the 7 from the gas 0.56 eV (77%) too low, the 5 splittings on the surface 0.29 eV (31%) too low and the 3 recombinations 0.28 eV (22%) too high. In rev-vdW-DF2, 29 differences between them of over 0.2 eV (0.87 on average) were 58% off, and 86% had the right sign. So rev-vdW-DF2 missed our pass mark (0.2 eV and 25%, with differences under 50% off and 85% right in sign). RPBE met it. Trends between faces are barely tested. No measured case had a halogen, a precursor or a large ligand, or was on Mo or a silicide.", "In all 26 whole reactions that were checked against tabulated enthalpies (of metal halides, carbonyls and RuO₄), all four methods put the way from the gaseous precursor to the film too far uphill, by a mean 1.6 to 1.9 eV a molecule (47% to 57% of the mean size). Their spread doesn't show this error, and how it's shared among the steps is unknown.", "A random 162 steps were searched again on PET-MAD alone, about three times as hard and from another seed. In rev-vdW-DF2 its top was over 0.1 eV lower (about 14% of a typical barrier) in 24, and that much higher in 11. Only 10 of the lower ones were converged saddles that lead to the products, and those were at most 0.5 eV lower.", "As a test of the program alone, VASP made r²SCAN+rVV10 single points on the same structures for 1099 steps of smaller fragments without spin. Its barriers differed from our DFT code's by a mean 0.004 eV (0.6% of their mean size), and by at most 0.03."], "outcome": "The top is a saddle that was converged on DFT's forces, with a negative curvature along its mode. DFT relaxations from its two sides gave the structures before and after it. Those could stop at 0.05 eV/Å, so either may be a shelf and no true minimum.", "top_above_the_reactants_eV": {"rev-vdW-DF2": 0.65, "r²SCAN+rVV10": 0.64, "optB88-vdW": 0.62, "RPBE": 0.79, "range": "0.17 eV, 25% of their mean size (0.03 eV without RPBE)"}, "reaction_energy_eV": {"rev-vdW-DF2": 0.08, "r²SCAN+rVV10": 0.0, "optB88-vdW": 0.06, "RPBE": 0.3, "range": "0.30 eV, 273% of their mean size (0.08 eV without RPBE)", "signs": "too near zero to tell"}, "rates": {"about": "By transition-state theory, at kT/h over the highest in free energy of the top and the two sides, with no tunnelling, diffusion or count of equivalent paths. Where two fragments meet, a constant is per site, and is to be multiplied by both coverages. The adsorbate's atoms vibrate harmonically on a rigid slab, with imaginary modes and those under 50 cm⁻¹ raised to that, which understates the entropy of what is loosely bound.", "°C": [200, 300, 400], "forward": {"rev-vdW-DF2_zero_point_change_to_the_top_eV": -0.01, "rev-vdW-DF2_prefactor_over_the_top_at_300_°C_per_s": "8.6e+11", "log10_rate_constant_per_s": {"rev-vdW-DF2": [5.1, 6.3, 7.1], "r²SCAN+rVV10": [5.2, 6.4, 7.2], "optB88-vdW": [5.4, 6.5, 7.3], "RPBE": [3.6, 5.0, 6.1], "range": [1.8, 1.5, 1.2], "range_without_RPBE": [0.3, 0.2, 0.2]}}, "backward": {"rev-vdW-DF2_zero_point_change_to_the_top_eV": -0.01, "rev-vdW-DF2_prefactor_over_the_top_at_300_°C_per_s": "4.0e+12", "log10_rate_constant_per_s": {"rev-vdW-DF2": [6.6, 7.7, 8.4], "r²SCAN+rVV10": [5.9, 7.1, 7.9], "optB88-vdW": [6.7, 7.7, 8.4], "RPBE": [7.4, 8.3, 9.0], "range": [1.5, 1.2, 1.1], "range_without_RPBE": [0.8, 0.6, 0.5]}}}, "in_rev-vdW-DF2": {"apart": {"MoO2F*": "Mo to 4 Mo; O to 3 Mo (×2)", "MoO2*": "Mo to 4 Mo; O to 3 Mo (×2)", "F*": "F to 3 Mo"}, "along_the_path": {"before": {"eV_against_the_top_on_the_structures_mesh": -0.66, "parting_Mo1–F2_Å": 1.9, "bonded": "Mo to 4 Mo; O to 3 Mo (×2)"}, "top": {"eV_against_the_top_on_the_structures_mesh": 0.0, "parting_Mo1–F2_Å": 2.57, "bonded": "Mo to 4 Mo; F to 1 Mo; O to 3 Mo (×2)"}, "after": {"eV_against_the_top_on_the_structures_mesh": -0.52, "parting_Mo1–F2_Å": 3.56, "bonded": "Mo to 4 Mo; F to 2 Mo; O to 3 Mo (×2)"}}, "at_the_top": {"bonds_to_the_slab_Å": {"Mo1–Mo(s)": [2.43, 2.43, 2.63, 2.92], "F2–Mo(s)": [2.07], "O3–Mo(s)": [2.11, 2.14, 2.19], "O4–Mo(s)": [2.07, 2.11, 2.19]}, "own_bonds_Å": {"Mo1–O3": 2.17, "Mo1–O4": 2.17}, "bader_charge_e": -2.26, "bader_charges_e": {"Mo1": 0.67, "F2": -0.71, "O3": -1.12, "O4": -1.1}, "work_function_eV": {"clean": 4.84, "with_it": 4.7}, "d_band_centre_of_the_bonded_atoms_when_clean_eV": -0.21, "largest_move_of_a_slab_atom_Å": 0.19, "wavenumbers_cm-1": "154i 120 135 154 235 293 323 338 398 409 459 462", "structure_Å": "Mo1 0.00 0.00 1.77; F2 -1.69 1.90 2.14; O3 2.12 0.29 1.43; O4 -2.06 -0.59 1.40; Mo(s) -0.75 -1.50 0.01; Mo(s) -1.72 1.20 0.19; Mo(s) 1.96 -1.39 0.12; Mo(s) 0.99 1.30 -0.03; Mo(s) 3.69 1.11 0.14; Mo(s) -3.51 -1.35 0.13"}}, "run_times": ["a search for a fragment's poses with the learned potential PET-MAD (68 atoms): 347 s on 16 vCPUs (AMD EPYC).", "a search for a step's saddles with the learned potential PET-MAD (68 atoms): 940 s on 16 vCPUs (AMD EPYC).", "rev-vdW-DF2 search for a saddle and its ends in our DFT code, with the learned potential PET-MAD choosing the steps (68 atoms): 886 s on 16 vCPUs (AMD EPYC).", "rev-vdW-DF2 relaxation of a slab in our DFT code (64 atoms): 29 s on 16 vCPUs (AMD EPYC).", "rev-vdW-DF2 single point on a slab in our DFT code, with a search for lower electronic states, 3 runs (64 to 68 atoms): 19 to 342 s each on 16 vCPUs (AMD EPYC).", "r²SCAN+rVV10 single point on a slab in our DFT code, with a search for lower electronic states, 2 runs (64 to 68 atoms): 123 to 173 s each on 16 vCPUs (AMD EPYC).", "optB88-vdW single point on a slab in our DFT code, with a search for lower electronic states, 2 runs (64 to 68 atoms): 37 to 52 s each on 16 vCPUs (AMD EPYC).", "RPBE single point on a slab in our DFT code, with a search for lower electronic states, 2 runs (64 to 68 atoms): 32 to 43 s each on 16 vCPUs (AMD EPYC).", "searches for saddles and their ends with a learned potential, and not DFT (68 atoms): 12 s on one shared H100.", "rev-vdW-DF2 force constants of an adsorbate by finite differences in our DFT code (68 atoms): 366 s on 16 vCPUs (AMD EPYC)."]}